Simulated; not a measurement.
{"about": "The threshold displacement energy is the least kinetic energy that one atom of a crystal has to be given for a defect to be left behind. It decides which ions and electrons damage the crystal in plasma etching, ion implantation and electron microscopy, and it depends strongly on the direction of the kick.", "case": "N off the threefold axes, bonded to 3 Si, in Si3N4 (β-Si₃N₄ structure), kicked in one direction (about 3° off the line of one of its bonds, towards that neighbour, 3° from pointing at a bonded neighbour)", "series": ["Displacing N off the threefold axes, bonded to 3 Si, in Si3N4 (β-Si₃N₄ structure), as the kick's direction (indexed in hexagonal axes) changes", "Displacing an atom X off the threefold axes, bonded to 3 A, in crystals A3X4 of the β-Si₃N₄ structure, with the kick's direction fixed (about 3° off the line of one of its bonds, towards that neighbour, 3° from pointing at a bonded neighbour), as the crystal changes"], "method": "Born–Oppenheimer molecular dynamics in r²SCAN, in VASP (plane waves to 400 eV, the PAW files Si_GW, N_GW_new, the Γ point alone, no spin, and Gaussian smearing of 0.1 eV), in a cell of 182 atoms at the lattice constants of r²SCAN. One atom of the relaxed crystal is given the kick, and our own velocity Verlet integrator moves the atoms on VASP's forces. Friction on the half of the atoms that lie farthest from the kick stands in for the rest of the crystal. A trajectory ends once every atom is back on a site of its own element, though not necessarily its first one, or once the damage has stopped changing. What is left is then relaxed, and counts as damage if an atom is still out of place and the cell lies over 0.5 eV above the perfect one. The kick is raised in strides of 20%, or more while no atom gets far, and the first stride that leaves damage is halved. Where an atom first went over 1.8 bonds and came back, at under two thirds of the threshold, the kicks 9.5% on either side are tried too.", "limits": "The nuclei are classical and start at rest, with no thermal or zero-point motion, which would blur the threshold. The electrons stay in their lowest state without spin, so excited states and doping play no part. The cell as a whole is neutral, though a vacancy and an interstitial in it can take opposite charges. Damage counts as lasting if it's still there at the end, however small the barrier to its healing, so much of it may not survive at room temperature. A stronger kick doesn't always leave more damage, and a narrow window of damage can be missed between the kicks that were tried, or below them.", "tests_of_the_method": "The cell's size, the friction and the rules for ending a trajectory were tested without DFT, on 180 thresholds in eight classical models of Si, diamond, SiC, GaN, CdTe, quartz and MgO, against longer runs in cells of about 4,000 atoms with no friction, and with the damage relaxed in both. Of the thresholds for any damage, 60% were the same and 86% within 20%, but 8% differed by over a factor of 1.5, and those for a vacancy and an interstitial did about as well. In the same models a search in steps of 9.5% found a lower window of damage in a tenth of the cases, a median 30% lower. The PAW files' errors at short range are from two free atoms' energy in r²SCAN, in VASP at 400 eV, less that with all electrons, in PySCF. Of 24 relaxed vacancy–interstitial pairs that were drawn at random (in Al2O3, AlN, GaAs, Ge, MgO, Si3N4, SiC, SiGe, SiO2), and run for 0.5 ps at about 250 K, 24 lasted. ", "lab_check": "In crystals of this sort these thresholds haven't been checked against measurements. In oxides, the same method's least thresholds for O came out 60% and 72% under two measured ones.", "crystal_in_r²SCAN": {"name": "Si3N4 (β-Si₃N₄ structure)", "axes_in_which_directions_are_indexed_Å": {"a": [7.602, 0.0, 0.0], "b": [-3.801, 6.584, 0.0], "c": [0.0, 0.0, 2.905]}, "volume_per_atom_Å³": 10.39, "masses_Da": {"Si": 28.08, "N": 14.01}, "shortest_distance_between_the_supercell's_images_Å": 13.2, "the_struck_atom's_bonds_Å": {"Si": [1.73, 1.74, 1.74]}, "the_struck_atom's_Bader_charge": -2.31, "mean_Bader_charges": {"Si": 3.08, "N": -2.31}}, "direction": {"name": "about 3° off the line of one of its bonds, towards that neighbour, 3° from pointing at a bonded neighbour", "unit_vector": [-0.158, -0.987, 0.004], "atoms_near_its_line": [{"element": "Si", "ahead_Å": 1.73, "aside_Å": 0.09}, {"element": "N", "ahead_Å": 2.3, "aside_Å": 1.6}, {"element": "N", "ahead_Å": 2.31, "aside_Å": 1.59}, {"element": "N", "ahead_Å": 4.75, "aside_Å": 0.8}]}, "threshold_displacement_energy_in_r²SCAN": {"for_any_lasting_damage": {"eV": 44.8, "between_eV": [42.8, 46.9]}, "for_a_vacancy_and_an_interstitial": {"eV": 44.8, "between_eV": [42.8, 46.9]}, "about": "Each is the middle of the two kicks that it lies between. The second needs an empty site: one that is left over when as many sites as possible are each given an atom of their own, within 0.8 of their shortest bond, or 0.65 for an atom of another element that has a nearer site. The second is usually sought up to three times the first, or 153 eV. The first also counts switched bonds and swapped atoms, if they cost over 0.5 eV. Either counts damage among any of the crystal's elements, and not only the struck one."}, "kicks_tried_in_r²SCAN": [{"kick_eV": 11.9, "outcome": "no damage: the crystal healed", "farthest_move_of_the_struck_atom_Å": 0.61, "most_kinetic_energy_of_another_atom_eV": 6.0, "fs": 92, "steps": 38, "drift_in_energy_as_percent_of_the_kick": 3.1}, {"kick_eV": 14.3, "outcome": "no damage: the crystal healed", "farthest_move_of_the_struck_atom_Å": 0.71, "most_kinetic_energy_of_another_atom_eV": 7.7, "fs": 91, "steps": 40, "drift_in_energy_as_percent_of_the_kick": 2.5}, {"kick_eV": 17.2, "outcome": "no damage: the crystal healed", "farthest_move_of_the_struck_atom_Å": 0.82, "most_kinetic_energy_of_another_atom_eV": 9.5, "fs": 90, "steps": 43, "drift_in_energy_as_percent_of_the_kick": 1.7}, {"kick_eV": 20.6, "outcome": "no damage: the crystal healed", "farthest_move_of_the_struck_atom_Å": 0.97, "most_kinetic_energy_of_another_atom_eV": 12.0, "fs": 91, "steps": 47, "drift_in_energy_as_percent_of_the_kick": 1.9}, {"kick_eV": 24.8, "outcome": "no damage: the crystal healed", "farthest_move_of_the_struck_atom_Å": 1.12, "most_kinetic_energy_of_another_atom_eV": 14.9, "fs": 93, "steps": 58, "drift_in_energy_as_percent_of_the_kick": 0.6}, {"kick_eV": 29.7, "outcome": "no damage: the crystal healed", "farthest_move_of_the_struck_atom_Å": 1.3, "most_kinetic_energy_of_another_atom_eV": 18.4, "fs": 110, "steps": 70, "drift_in_energy_as_percent_of_the_kick": 0.2}, {"kick_eV": 35.7, "outcome": "no damage: the crystal healed", "farthest_move_of_the_struck_atom_Å": 1.48, "most_kinetic_energy_of_another_atom_eV": 23.0, "fs": 112, "steps": 77, "drift_in_energy_as_percent_of_the_kick": 0.5}, {"kick_eV": 42.8, "outcome": "no damage: the crystal healed", "farthest_move_of_the_struck_atom_Å": 1.65, "most_kinetic_energy_of_another_atom_eV": 28.3, "fs": 128, "steps": 96, "drift_in_energy_as_percent_of_the_kick": 0.5}, {"kick_eV": 46.9, "outcome": "damage (empty sites: 1 N; atoms between sites or sharing one: 1 N and 1 Si)", "farthest_move_of_the_struck_atom_Å": 1.74, "most_kinetic_energy_of_another_atom_eV": 31.6, "stored_energy_eV": 10.19, "fs": 355, "steps": 171, "drift_in_energy_as_percent_of_the_kick": 0.4}, {"kick_eV": 51.4, "outcome": "damage (empty sites: 1 N; atoms between sites or sharing one: 1 N and 1 Si)", "farthest_move_of_the_struck_atom_Å": 1.82, "most_kinetic_energy_of_another_atom_eV": 35.1, "stored_energy_eV": 10.19, "fs": 358, "steps": 184, "drift_in_energy_as_percent_of_the_kick": 0.4}], "course_of_the_weakest_damaging_kick_in_r²SCAN": {"kick_eV": 46.9, "columns": ["fs", "the struck atom's distance from its site, Å", "its kinetic energy, eV", "the cell's potential energy, eV"], "rows": [[2.66, 0.64, 27.48, 18.51], [3.6, 0.79, 9.65, 32.26], [5.36, 0.83, 2.11, 19.37], [8.17, 0.6, 9.6, 5.44], [12.01, 0.31, 11.9, 6.62], [17.83, 0.73, 8.84, 22.18], [26.1, 1.42, 2.97, 25.79], [38.65, 1.71, 0.39, 33.34], [59.4, 0.83, 1.25, 35.29], [86.71, 0.98, 0.14, 28.09], [129.64, 0.39, 4.7, 24.83], [195.66, 0.41, 0.59, 22.88], [293.87, 0.03, 0.3, 18.55]], "highest_potential_energy": {"eV": 35.42, "as_percent_of_the_kick": 76, "fs": 57.2, "the_struck_atom's_distance_from_its_site_Å": 0.91}, "most_kinetic_energy_of_another_atom": {"element": "Si", "eV": 31.58, "fs": 7.4}, "closest_approaches_Å": {"N–N": 1.35, "N–Si": 1.0, "Si–Si": 2.1}, "error_of_the_PAW_files_for_two_free_atoms_that_close_as_percent_of_the_kick": {"N–N": 0.1, "N–Si": -1.0}}, "what_it_leaves_in_r²SCAN": {"kick_eV": 46.9, "the_struck_atom_ends": "on its own site, 0.0 Å from its start", "empty_sites": [{"element": "N", "from_the_struck_atom's_site_Å": 4.82}], "atoms_out_of_place": 2, "those_atoms": [{"atom": "another N (number 67)", "moved_Å": 3.15, "nearest_site": "N", "from_that_site_Å": 1.26, "from_the_nearest_empty_site_or_its_periodic_image_Å": 3.15, "neighbours_Å": [["N", 1.64], ["Si", 1.75], ["Si", 1.79]]}, {"atom": "another Si (number 115)", "moved_Å": 0.88, "nearest_site": "Si", "from_that_site_Å": 0.88, "from_the_nearest_empty_site_or_its_periodic_image_Å": 2.61, "neighbours_Å": [["N", 1.68], ["N", 1.7], ["N", 1.7], ["N", 1.95], ["Si", 2.53]]}], "atoms_that_took_a_like_atom's_site": 0, "stored_energy_eV": 10.19, "stored_as_percent_of_the_kick": 22}, "energies_by_method": {"about": "Single points in VASP, without spin, on the r²SCAN structures from the kick of 46.9 eV, each less the perfect cell's energy in the same method. They show how far the methods agree on the energies behind the threshold, and aren't thresholds themselves.", "potential_energy_of_its_highest_frame": {"r²SCAN": {"eV": 35.42}, "PBEsol": {"eV": 32.75, "percent_over_r²SCAN": -7.5}, "RPBE": {"eV": 33.32, "percent_over_r²SCAN": -5.9}, "HSE06": {"eV": 35.47, "percent_over_r²SCAN": 0.1}, "with_other_settings": {"r²SCAN on four k-points": {"eV": 35.44, "percent_over_r²SCAN": 0.0}}, "the_methods_agree_on_its_sign": true}, "energy_stored_in_the_relaxed_damage": {"r²SCAN": {"eV": 10.19}, "PBEsol": {"eV": 9.32, "percent_over_r²SCAN": -8.5}, "RPBE": {"eV": 9.46, "percent_over_r²SCAN": -7.1}, "HSE06": {"eV": 10.11, "percent_over_r²SCAN": -0.8}, "with_other_settings": {"r²SCAN on four k-points": {"eV": 10.19, "percent_over_r²SCAN": 0.0}}, "the_methods_agree_on_its_sign": true}, "spin": "In r²SCAN, a start from parallel moments on the atoms around the damage finds no lower state with spin."}, "projectiles_from_r²SCAN's_threshold_for_any_damage": {"about": "The least energy with which each could hand a free atom of this element 44.8 eV, in one head-on collision. These aren't a real ion's thresholds: it loses energy on its way in and pushes on several atoms at once, but in a compound can hand on more by way of another element's atom.", "ions_eV": {"H": 179.0, "He": 64.8, "B": 45.6, "F": 45.8, "Ar": 58.3, "As": 84.4, "Xe": 129.0}, "electron_keV": 233.0}, "structures": {"about": "Lengths are in Å, positions are Cartesian, and atoms are counted from 0.", "primitive_cell": {"symbols": ["Si", "Si", "Si", "Si", "Si", "Si", "N", "N", "N", "N", "N", "N", "N", "N"], "cell": [[7.6021, 0.0, 0.0], [-3.8011, 6.5836, 0.0], [0.0, 0.0, 2.9051]], "positions": [[-1.592, 5.0628, 2.1788], [5.3931, 1.5208, 0.7263], [3.5885, 3.9102, 0.7263], [0.2125, 2.6735, 2.1788], [1.3795, 5.431, 2.1788], [2.4215, 1.1527, 0.7263], [0.0, 4.3891, 2.1788], [3.8011, 2.1945, 0.7263], [2.3935, 0.2036, 2.1788], [1.4075, 6.38, 0.7263], [-2.428, 4.6126, 0.7263], [6.229, 1.9711, 2.1788], [2.7806, 4.409, 2.1788], [1.0204, 2.1746, 0.7263]]}, "struck_atom_of_the_primitive_cell": 8, "supercell_in_primitive_vectors": [[2, 1, 0], [1, -1, 1], [1, 0, -4]], "struck_atom_of_the_supercell": {"number": 8, "starts_at": [2.394, 0.204, 2.179]}, "supercell_after_the_kick_of_46.9_eV": {"symbols": ["Si", "Si", "Si", "Si", "Si", "Si", "N", "N", "N", "N", "N", "N", "N", "N", "Si", "Si", "Si", "Si", "Si", "Si", "N", "N", "N", "N", "N", "N", "N", "N", "Si", "Si", "Si", "Si", "Si", "Si", "N", "N", "N", "N", "N", "N", "N", "N", "Si", "Si", "Si", "Si", "Si", "Si", "N", "N", "N", "N", "N", "N", "N", "N", "Si", "Si", "Si", "Si", "Si", "Si", "N", "N", "N", "N", "N", "N", "N", "N", "Si", "Si", "Si", "Si", "Si", "Si", "N", "N", "N", "N", "N", "N", "N", "N", "Si", "Si", "Si", "Si", "Si", "Si", "N", "N", "N", "N", "N", "N", "N", "N", "Si", "Si", "Si", "Si", "Si", "Si", "N", "N", "N", "N", "N", "N", "N", "N", "Si", "Si", "Si", "Si", "Si", "Si", "N", "N", "N", "N", "N", "N", "N", "N", "Si", "Si", "Si", "Si", "Si", "Si", "N", "N", "N", "N", "N", "N", "N", "N", "Si", "Si", "Si", "Si", "Si", "Si", "N", "N", "N", "N", "N", "N", "N", "N", "Si", "Si", "Si", "Si", "Si", "Si", "N", "N", "N", "N", "N", "N", "N", "N", "Si", "Si", "Si", "Si", "Si", "Si", "N", "N", "N", "N", "N", "N", "N", "N"], "cell": [[11.4032, 6.5836, 0.0], [11.4032, -6.5836, 2.9051], [7.6021, 0.0, -11.6204]], "positions": [[-1.63, 5.07, 2.18], [5.38, 1.63, 0.72], [3.57, 4.09, 0.69], [0.2, 2.68, 2.18], [1.32, 5.45, 2.2], [2.44, 1.21, 0.72], [-0.05, 4.38, 2.2], [3.79, 2.27, 0.74], [2.42, 0.22, 2.17], [1.09, 6.44, 0.8], [-2.48, 4.63, 0.71], [6.24, 2.0, 2.2], [2.74, 4.44, 2.2], [1.0, 2.17, 0.73], [6.01, 5.06, -6.55], [13.01, 1.59, -7.96], [11.17, 3.93, -8.0], [7.81, 2.67, -6.54], [8.98, 5.43, -6.53], [10.02, 1.17, -7.99], [7.6, 4.39, -6.54], [11.4, 2.21, -7.97], [10.01, 0.21, -6.54], [8.98, 6.39, -7.97], [5.15, 4.61, -7.99], [13.83, 2.0, -6.5], [10.38, 4.42, -6.53], [8.61, 2.17, -7.99], [6.01, 5.03, -3.64], [13.0, 1.53, -5.05], [11.19, 3.91, -5.08], [7.83, 2.67, -3.64], [8.99, 5.42, -3.63], [10.03, 1.15, -5.08], [7.61, 4.38, -3.64], [11.41, 2.19, -5.07], [10.0, 0.21, -3.63], [9.01, 6.38, -5.08], [5.18, 4.6, -5.1], [13.83, 1.96, -3.58], [10.4, 4.4, -3.62], [8.63, 2.17, -5.09], [6.0, 5.02, -0.72], [13.01, 1.51, -2.11], [11.2, 3.91, -2.17], [7.82, 2.68, -0.73], [8.99, 5.42, -0.73], [10.03, 1.15, -2.17], [7.61, 4.39, -0.75], [11.41, 2.19, -2.15], [9.98, 0.2, -0.72], [9.03, 6.37, -2.18], [5.18, 4.56, -2.2], [13.84, 1.96, -0.62], [10.4, 4.42, -0.72], [8.63, 2.17, -2.18], [6.03, 5.02, 2.19], [12.98, 1.49, 0.87], [11.2, 3.91, 0.73], [7.83, 2.68, 2.19], [8.99, 5.45, 2.18], [10.01, 1.16, 0.74], [7.64, 4.4, 2.2], [11.39, 2.2, 0.74], [9.95, 0.22, 2.18], [9.01, 6.38, 0.72], [5.28, 4.48, 0.75], [14.57, -1.06, 2.61], [10.41, 4.45, 2.17], [8.62, 2.19, 0.73], [13.6, 5.06, -6.54], [20.53, 1.51, -8.09], [18.79, 3.95, -7.99], [15.42, 2.69, -6.52], [16.58, 5.44, -6.54], [17.62, 1.16, -7.98], [15.2, 4.4, -6.52], [18.96, 2.25, -7.99], [17.53, 0.21, -6.52], [16.61, 6.39, -7.99], [12.78, 4.6, -7.99], [21.43, 1.96, -6.62], [17.99, 4.44, -6.54], [16.22, 2.18, -7.97], [13.61, 5.06, -3.63], [20.59, 1.52, -5.13], [18.8, 3.91, -5.1], [15.41, 2.67, -3.6], [16.59, 5.42, -3.63], [17.61, 1.16, -5.08], [15.2, 4.39, -3.61], [19.0, 2.2, -5.11], [17.58, 0.21, -3.63], [16.61, 6.38, -5.08], [12.78, 4.6, -5.08], [21.42, 1.98, -3.66], [17.99, 4.4, -3.64], [16.22, 2.2, -5.06], [13.63, 5.07, -0.72], [20.59, 1.52, -2.2], [18.79, 3.9, -2.19], [15.41, 2.68, -0.68], [16.6, 5.44, -0.72], [17.61, 1.15, -2.17], [15.22, 4.4, -0.69], [19.0, 2.19, -2.18], [17.59, 0.18, -0.73], [16.65, 6.36, -2.18], [12.79, 4.61, -2.16], [21.43, 1.97, -0.74], [17.99, 4.4, -0.72], [16.21, 2.18, -2.14], [13.61, 5.09, 2.18], [20.63, 1.51, 0.72], [18.8, 3.86, 0.69], [16.19, 3.1, 2.18], [16.56, 5.6, 2.18], [17.66, 1.09, 0.72], [15.24, 4.48, 2.18], [19.02, 2.16, 0.73], [17.61, 0.17, 2.18], [16.67, 6.45, 0.71], [12.8, 4.59, 0.74], [21.45, 1.98, 2.17], [17.78, 4.22, 2.18], [16.3, 2.2, 0.74], [21.22, 5.07, -6.54], [28.22, 1.51, -8.0], [26.39, 3.87, -7.96], [23.0, 2.67, -6.58], [24.19, 5.45, -6.52], [25.25, 1.09, -7.98], [22.82, 4.4, -6.56], [26.61, 2.17, -8.0], [25.18, 0.18, -6.53], [24.27, 6.43, -7.96], [20.4, 4.61, -8.0], [29.02, 1.97, -6.54], [25.58, 4.4, -6.54], [23.89, 2.2, -8.0], [21.21, 5.07, -3.63], [28.19, 1.53, -5.09], [26.38, 3.9, -5.09], [23.01, 2.67, -3.65], [24.18, 5.44, -3.62], [25.2, 1.15, -5.09], [22.8, 4.39, -3.63], [26.59, 2.19, -5.1], [25.18, 0.2, -3.64], [24.22, 6.39, -5.07], [20.38, 4.61, -5.09], [29.03, 1.97, -3.64], [25.57, 4.41, -3.65], [23.8, 2.17, -5.11], [21.2, 5.07, -0.72], [28.2, 1.52, -2.18], [26.39, 3.9, -2.22], [23.02, 2.67, -0.73], [24.19, 5.42, -0.7], [25.22, 1.15, -2.19], [22.79, 4.38, -0.71], [26.61, 2.19, -2.21], [25.18, 0.19, -0.74], [24.22, 6.37, -2.15], [20.37, 4.61, -2.18], [29.06, 1.95, -0.74], [25.59, 4.39, -0.79], [23.82, 2.17, -2.2], [21.23, 5.07, 2.19], [28.23, 1.49, 0.71], [26.43, 3.81, 0.6], [23.04, 2.7, 2.18], [24.26, 5.48, 2.25], [25.22, 1.13, 0.71], [22.82, 4.41, 2.21], [26.64, 2.11, 0.64], [25.21, 0.21, 2.19], [24.17, 6.36, 0.74], [20.34, 4.62, 0.75], [29.04, 1.98, 2.16], [25.49, 4.09, 1.99], [23.82, 2.16, 0.72]]}}, "run_times": ["r²SCAN relaxation of the crystal's own cell in VASP (14 atoms): 129 s on 16 vCPUs (Intel Xeon).", "r²SCAN relaxation in VASP (182 atoms): 429 s on 32 vCPUs (AMD EPYC).", "a leg of a r²SCAN trajectory in VASP, 19 runs (182 atoms): 493 to 3,858 s each on 32 vCPUs (AMD EPYC, Intel Xeon).", "r²SCAN relaxation after a trajectory, in VASP, 2 runs (182 atoms): 644 to 773 s each on 32 vCPUs (AMD EPYC).", "single points in VASP (r²SCAN, PBEsol, RPBE), 3 runs (182 atoms): 268 to 2,126 s each on 32 vCPUs (AMD EPYC).", "single point in VASP (r²SCAN), 4 runs (182 atoms): 255 to 1,200 s each on 32 vCPUs (AMD EPYC).", "single points in VASP (r²SCAN, HSE06), 3 runs (182 atoms): 1,087 to 1,336 s each on 32 vCPUs (AMD EPYC).", "r²SCAN single point in VASP, with Bader's charges by critic2 (182 atoms): 214 s on 32 vCPUs (AMD EPYC)."]}